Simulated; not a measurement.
{"formula": "ZnNiO(AsO4)", "space_group": "Pnma", "property": "a calculation that gave no result", "of": {"calculation": "magnetocrystalline anisotropy", "settings": {"functional": "r2SCAN", "self-consistent": false}}, "method": {"name": "magnetocrystalline anisotropy, for the crystal as relaxed in r²SCAN+U (U = 2.4 eV on Ni)", "program": "dft"}, "notes": ["The remaining notes are on the crystal's structure and ground state.", "In our tests on oxides, the gap in r²SCAN with a U missed measured ones by 0.5 eV on average, and was about as often too wide as too narrow.", "r²SCAN+U can choose the wrong magnetic order, or give one to a crystal that really has none."], "structure": {"cell": {"a": 7.805, "b": 5.953, "c": 8.079}, "sites": [["Zn", "4c", 0.0081, 0.25, 0.3103], ["Ni", "4a", 0, 0, 0], ["As", "4c", 0.3446, 0.25, 0.8202], ["O", "4c", 0.0031, 0.25, 0.5406], ["O", "4c", 0.1476, 0.25, 0.9059], ["O", "4c", 0.3925, 0.25, 0.4047], ["O", "8d", 0.1413, 0.5119, 0.2042]], "relaxed_in": "r²SCAN+U (U = 2.4 eV on Ni)", "starting_structure": "a calculated one from the Alexandria database"}, "ground_state": {"method": "r²SCAN+U", "program": "dft", "energy_above_hull_meV_per_atom": 77, "magnetic_order": "ferromagnetic"}, "notes_on_the_results": {"notes": ["The anisotropy is not settled, since the spins' response to spin–orbit coupling could not be solved in second variation. Self-consistent runs, which don't need that response, weren't made.", "The remaining notes are on the crystal's structure and ground state.", "The gap depends on the magnetic order: on the k-points of the final runs in r²SCAN+U, an order with opposed spins at +2.1 meV per Ni has a gap about 0.5 eV wider than the given order's."]}, "run_times": {"this_calculation": ["r²SCAN single point with force-theorem magnetic anisotropy, stopped by an error (32 atoms, 54 k-points, spin-polarised): 54 s on 16 vCPUs (AMD EPYC).", "r²SCAN single point (32 atoms, 54 k-points, spin-polarised): 54 s on 16 vCPUs (Intel Xeon).", "pymatgen, Ewald sums of magnetic dipoles: 1 s on 4 vCPUs (AMD EPYC).", "Together these used 29 vCPU-minutes."]}}